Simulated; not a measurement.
{"formula": "Ba3IrPt", "space_group": "R-3m", "property": "relaxed structure and formation energy", "method": {"name": "r²SCAN+rVV10", "program": "our DFT code", "known_error": "On layered crystals in our tests, it missed measured formation enthalpies by 0.08 eV per atom and volumes by 1.9% on average. Its competing phases and elements may have used one too. Put on one zero, their energies agreed within 0.13 meV per atom in nine of ten, but about one magnetic run in fifty ended in another state."}, "notes": ["A learned potential took the relaxation's first steps, and DFT finished it. No distortion of lower symmetry was looked for, except any that an order of spins or orbitals brings, so the crystal may be unstable against one.", "The values with spin–orbit coupling rest on a further run, with no atom moved and the spins started along c. All the others leave it out. In our tests on six compounds, our DFT code and VASP differed by 0.01 eV per atom on average in the coupling's effect on the formation energy.", "The hull is built from a list of measured and predicted phases of these elements, in the same method. Most of those were relaxed by a learned potential and then loosely by DFT, which in a few left the potential's cell as it was.", "In our tests the cohesive energies of 22 transition metals missed by 0.4 eV per atom on average, and a compound carries its elements' errors in proportion.", "The states at the Fermi level are averaged over about 0.1 eV.", "A label such as Ba1 counts that element's sites, in the structure's order.", "The formation energy is relative to bcc Ba, fcc Ir and fcc Pt.", "Our list of phases has no other structure of this formula, so none was compared.", "The magnetic orders were compared without spin–orbit coupling, which is strong on Ir, and can change which is lowest.", "r²SCAN+rVV10 can give a metal moments that are too large, or that the real one lacks, and can choose the wrong order."], "caution": "Some of these results are doubtful; see the notes after them.", "structure": {"cell": {"a": 4.431, "c": 71.975}, "sites": [["Ba", "6c", 0, 0, 0.029], ["Ba", "6c", 0, 0, 0.1375], ["Ba", "6c", 0, 0, 0.2438], ["Ir", "6c", 0, 0, 0.3333], ["Pt", "6c", 0, 0, 0.4469]], "relaxed_in": "r²SCAN+rVV10", "before_relaxation": {"source": "a calculated one, made by putting other elements into a structure from the Materials Project or the Crystallography Open Database and relaxing it with the learned potential PET-OMat", "space_group": "R-3m", "cell": {"a": 4.514, "c": 70.554}, "sites": [["Ba", "6c", 0, 0, 0.0292], ["Ba", "6c", 0, 0, 0.1374], ["Ba", "6c", 0, 0, 0.2453], ["Ir", "6c", 0, 0, 0.3333], ["Pt", "6c", 0, 0, 0.446]]}}, "values": {"formation_energy_eV_per_atom": -0.492, "energy_above_hull_meV_per_atom": 23, "cohesive_energy_eV_per_atom": 4.57, "band_gap_eV": 0.0, "states_at_fermi_level_per_eV_per_atom": 0.52, "unenhanced_sommerfeld_coefficient_mJ_per_K2_per_mol_of_atoms": 1.23, "density_g_per_cm3": 6.51, "volume_Å3_per_atom": 40.8, "magnetic_order": "ferromagnetic", "kind_of_order_is_decided_in_this_method": false, "net_moment_μB_per_formula_unit": 0.58, "formation_energy_with_spin_orbit_eV_per_atom": -0.461, "band_gap_with_spin_orbit_eV": 0.0, "states_at_fermi_level_with_spin_orbit_per_eV_per_atom": 0.52, "dimensions_of_bonding": 2, "is_polar": false, "nearest_neighbours_Å": {"Ir–Ir": 2.56, "Ba–Pt": 3.08, "Ba–Ir": 3.3}, "neighbours": {"Ba1": "6 Ir at 3.30 Å", "Ba2": "3 Pt at 3.09 Å", "Ba3": "3 Pt at 3.08 Å", "Ir": "3 Ir at 2.56 Å and 6 Ba at 3.30 Å", "Pt": "6 Ba (3 at 3.08 and 3 at 3.09 Å) [octahedron]"}, "lowest_mixture_of_other_formulas": [{"formula": "Ba2Pt", "space_group": "R-3m", "share_of_atoms": 0.6, "formation_energy_eV_per_atom": -0.668, "structure_is_from": "Alexandria"}, {"formula": "Ba8Ir7", "space_group": "P-6m2", "share_of_atoms": 0.333, "formation_energy_eV_per_atom": -0.282, "structure_is_from": "our own calculations"}, {"formula": "BaIr2", "space_group": "P4_332", "share_of_atoms": 0.067, "formation_energy_eV_per_atom": -0.299, "structure_is_by_analogy": true}], "energy_above_that_mixture_meV_per_atom": 23}, "notes_on_the_results": {"notes": ["The strongest bonds, judged by their lengths, form layers, and the shortest contact between those is Ba–Ba at 4.91 Å.", "The magnetic order is undecided, since the lowest states are too close to rank with confidence."]}, "run_times": {"relaxation_and_ground_state": ["Our DFT code, r²SCAN+rVV10 single point, 2 runs (10 atoms): 13 s (100 k-points, light settings) and 19 s (25 k-points, spin-polarised) on 4 vCPUs (AMD EPYC).", "Our DFT code, r²SCAN+rVV10 single point, 7 runs (spin-polarised, light settings): from 11 s (10 atoms, 100 k-points) to 7.4 min (40 atoms, 64 k-points) on 16 vCPUs (AMD EPYC), summing to 11 min.", "Our DFT code, r²SCAN+rVV10 relaxation, 3 runs (spin-polarised): from 34 s (10 atoms, 242 k-points, 2 steps) to 39 s (20 atoms, 121 k-points, 2 steps) on 16 vCPUs (AMD EPYC), summing to 1.8 min.", "Our DFT code, r²SCAN+rVV10 single point, 5 runs (spin-polarised, light settings): from 41 s (10 atoms, 100 k-points) to 9.9 min (40 atoms, 32 k-points) on 16 vCPUs (AMD EPYC), summing to 16 min.", "Our DFT code, r²SCAN+rVV10 single point with band energies (10 atoms, 242 k-points, bands at 83 k-points, spin-polarised): 48 s on 16 vCPUs (AMD EPYC).", "Our DFT code, r²SCAN+rVV10 single point with density of states (10 atoms, 49 k-points, 392-point k-mesh for the density of states, spin-polarised): 18 s on 16 vCPUs (AMD EPYC).", "Our DFT code, r²SCAN+rVV10+SOC single point with density of states (10 atoms, 49 k-points, 392-point k-mesh for the density of states): 4.5 min on 16 vCPUs (AMD EPYC).", "Together these used 9.3 vCPU-hours."]}}